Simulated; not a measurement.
{"material": "Pm-3m Pd₃Sn(110) on Pm-3m HfRu(110)", "family": "joints between two conductors", "design": {"substrate": "HfRu", "film": "Pd3Sn", "fit": 1}, "method": "One abrupt interface between two stoichiometric slabs in vacuum, at 0 K, with the film strained to the substrate. Indices are on the axes of each space group's standard setting. Each crystal was relaxed beforehand in r²SCAN+rVV10 in VASP. The learned potential PET-MAD ranked its faces and endings, and with D3 chose the arrangement, and but for magnetic metals and some other magnets set the film's thinning and inner displacements and each slab's far face, which DFT holds as they are. r²SCAN+rVV10 in our DFT code (PAW, 480 eV, dipole correction) relaxed up to 6 Å on each side of the interface, and the same atoms of each slab alone, for up to three pairs of endings. The values are those of the pair with the highest work of separation less the cost of its two cuts, which is the potential's less what the bare slabs gain in DFT.", "check_against_measurements": {"summary": "The works were compared with published values for 30 pairs. The 6 pairs of solid elements, whose values rest on estimated surface energies, were 0.27 J/m² off (root mean square), but the 24 of a metal on a carbide, nitride or boride, mostly measured as liquid drops and then raised by 28% (the median by which the solid metals' calculated surface energies exceed their liquids' measured surface tensions), were 1.3 J/m² too high on average, and their differences hardly beat predicting none (1.15 against 1.26 J/m²). The work functions of 41 faces, nearly all of elements, were 0.31 eV off, and 0.11 eV too low on average. Works between other compounds, and the distance, are unchecked. About a fifth of the library was added after this comparison: most of its magnets, ordered alloys and semimetals, every crystal of over 24 atoms, and those with Pr, Nd or a noble gas.", "properties": {"work of separation": {"bar": "missed, with an error in a change of 1.18 J/m², against a bar of 0.45 and 1.44 for predicting no change", "least_change_taken_as_resolved": "1.45 J/m²"}, "contact potential": {"bar": "missed, with an error in a change of 0.41 eV, against a bar of 0.30 and 0.82 for predicting no change", "least_change_taken_as_resolved": "0.45 eV"}}}, "warnings": ["Nothing tests how far the two crystals would react in time, or whether this interface could be grown. Other faces, endings or oxygen contents can give very different values."], "caution": "Some of these results are doubtful; see the notes after them.", "substrate": {"formula": "HfRu", "space_group": "Pm-3m", "lattice_lengths_A": [3.219, 3.219, 3.219], "face": "(110)", "cells_in_the_ending": 1, "outer_planes_before_relaxing": "HfRu, HfRu at 2.3 Å", "on_the_relaxed_bare_face": "each element's outermost atom lies at a depth of 0.0 Å for Hf and 0.2 Å for Ru", "bare_work_function_eV": 4.48}, "film": {"formula": "Pd3Sn", "space_group": "Pm-3m", "lattice_lengths_A": [3.993, 3.993, 3.993], "face": "(110)", "cells_in_the_ending": 1, "outer_planes_before_relaxing": "Pd₂, PdSn at 1.4 Å, Pd₂ at 2.8 Å", "on_the_relaxed_bare_face": "each element's outermost atom lies at a depth of 0.0 Å for Pd and 1.2 Å for Sn", "note": "The lattice lengths are the unstrained crystal's, and the bare levels the strained film's.", "bare_work_function_eV": 4.33}, "fit": "2 cells of Pd₃Sn(110) on 3 of HfRu(110), with [1-10] along [1-11], in 44.0 Å² and 76 atoms; the film is strained by −1.2% and −1.2% in the plane and +1.5% along its normal", "values": {"work_of_separation_J_per_m2": 3.78, "shortest_distance_across_A": 2.58, "contact_potential_eV": -0.16}, "standard_errors": {}, "definitions": {"work_of_separation_J_per_m2": "The energy to part the interface into two relaxed slabs, with the film still strained.", "shortest_distance_across_A": "The shortest distance between an atom of the substrate and one of the film.", "contact_potential_eV": "The film's work function less the substrate's, on the bare faces that join."}, "search": ["the learned potential PET-MAD, with D3's dispersion, relaxed 30 placings of 3 pairs of endings, and has a work of separation of 4.13 J/m² for this one", "HfRu ends, before relaxing and in one cell of its face, in HfRu, HfRu at 2.3 Å", "Pd₃Sn ends, before relaxing and in one cell of its face, in Pd₂, PdSn at 1.4 Å, Pd₂ at 2.8 Å"], "other_endings": ["in the same DFT with Pd₃Sn ending in Pd, PdSn at 1.4 Å, Pd₂ at 2.8 Å (the cut goes through a plane of Pd₂, and leaves it partly filled, with Pd), which ranks 0.57 J/m² behind: contact potential −0.02 eV and work of separation 3.38 J/m², with a bare work function of 4.46 eV for Pd₃Sn and Pd–Hf nearest across (its joined cell's furthest atom, of Pd, moved 1.97 Å; less sure, for a rearranged joined cell and a rearranged bare slab)", "in the same DFT with Pd₃Sn ending in PdSn, Pd₂ at 1.4 Å, PdSn at 2.8 Å, which ranks 0.72 J/m² behind: contact potential +0.02 eV and work of separation 3.05 J/m², with a bare work function of 4.51 eV for Pd₃Sn and Pd–Hf nearest across (its joined cell's furthest atom, of Sn, moved 0.20 Å)"], "bonding": "shortest distance across 2.58 Å (Pd–Hf, the film's atom first); contacts within 1.17 times their covalent radii and 0.7 Å of both atoms' shortest: Pd–Hf 20.5 per nm² at 2.58–3.05 Å, Pd–Ru 15.9 per nm² at 2.65–3.16 Å, Sn–Ru 2.3 per nm² at 3.33 Å", "structure": {"cell_A": [[3.219, 4.553, 0.0], [-6.439, 4.553, 0.0], [0.0, 0.0, 40.32]], "symbols": "Hf Ru Hf Ru Hf Ru Hf Ru Hf Ru Hf Ru Hf Ru Hf Ru Hf Ru Hf Ru Hf Ru Hf Ru Hf Ru Hf Ru Hf Ru Hf Ru Hf Ru Hf Ru Pd Sn Pd Pd Pd Sn Pd Pd Pd Sn Pd Pd Pd Sn Pd Pd Pd Sn Pd Pd Pd Sn Pd Pd Pd Sn Pd Pd Pd Sn Pd Pd Pd Sn Pd Pd Pd Sn Pd Pd", "substrate_atoms": 36, "positions_from_the_learned_potential_A": [[-3.21, 6.83, 7.0], [-1.6, 4.55, 7.22], [-3.22, 4.55, 9.29], [-1.61, 6.83, 9.34], [-3.22, 6.83, 11.62], [-1.61, 4.55, 11.62], [-3.22, 4.57, 13.9], [-1.61, 6.84, 13.89], [-3.21, 6.87, 16.23], [-1.61, 4.55, 16.15], [-3.18, 4.54, 18.47], [-1.57, 6.81, 18.34], [0.01, 2.28, 7.0], [-4.82, 4.55, 7.22], [-6.44, 4.55, 9.29], [-4.83, 6.83, 9.34], [-0.0, 2.28, 11.62], [-4.83, 4.55, 11.62], [0.0, 0.0, 13.9], [1.61, 2.28, 13.9], [0.0, 2.25, 16.22], [-4.82, 4.57, 16.19], [0.02, 0.06, 18.63], [-4.78, 6.86, 18.41], [-3.21, 2.28, 7.0], [1.62, 4.55, 7.22], [0.0, 4.55, 9.29], [-1.61, 2.27, 9.34], [-3.22, 2.28, 11.62], [1.61, 4.55, 11.62], [0.0, 4.54, 13.89], [-1.61, 2.27, 13.89], [-0.0, 6.82, 16.16], [1.6, 4.56, 16.17], [-0.06, 4.51, 18.45], [-1.7, 2.25, 18.35], [1.62, 2.54, 33.31], [0.01, 0.26, 33.32], [-0.8, 2.53, 32.0], [0.82, 4.82, 32.0], [0.01, 0.26, 30.54], [1.62, 2.54, 30.54], [0.82, 4.81, 29.14], [-0.79, 2.54, 29.14], [1.62, 2.53, 27.71], [0.01, 0.26, 27.71], [-0.79, 2.53, 26.28], [0.82, 4.81, 26.28], [-0.01, 0.25, 24.9], [1.61, 2.52, 24.99], [0.57, 5.02, 23.3], [-1.13, 2.78, 23.11], [1.62, 2.61, 22.45], [0.01, 0.3, 22.36], [-0.18, 2.36, 20.51], [1.27, 4.73, 20.6], [-1.6, 4.81, 33.31], [-3.21, 2.54, 33.32], [-4.02, 4.8, 32.0], [-2.4, 7.1, 32.0], [-3.21, 2.54, 30.54], [-1.6, 4.81, 30.54], [-2.4, 7.09, 29.14], [-4.01, 4.81, 29.14], [-1.6, 4.81, 27.71], [-3.21, 2.53, 27.71], [-4.01, 4.81, 26.28], [-2.4, 7.09, 26.28], [-3.19, 2.55, 24.96], [-1.59, 4.81, 24.89], [-2.13, 6.92, 23.26], [-3.84, 4.69, 23.36], [-1.61, 4.77, 20.8], [-3.27, 2.53, 21.31], [-4.44, 5.05, 20.65], [-2.89, 7.29, 20.59]], "relaxed_positions_A": [[-3.21, 6.83, 7.0], [-1.6, 4.55, 7.22], [-3.22, 4.55, 9.29], [-1.61, 6.83, 9.34], [-3.22, 6.83, 11.62], [-1.61, 4.55, 11.62], [-3.22, 4.56, 13.9], [-1.61, 6.83, 13.88], [-3.22, 6.84, 16.21], [-1.62, 4.53, 16.13], [-3.19, 4.49, 18.46], [-1.59, 6.78, 18.33], [0.01, 2.28, 7.0], [-4.82, 4.55, 7.22], [-6.44, 4.55, 9.29], [-4.83, 6.83, 9.34], [0.0, 2.28, 11.62], [-4.83, 4.55, 11.62], [-0.0, -0.01, 13.9], [1.61, 2.27, 13.89], [-0.0, 2.24, 16.21], [-4.82, 4.55, 16.16], [0.01, 0.06, 18.59], [-4.77, 6.84, 18.37], [-3.21, 2.28, 7.0], [1.62, 4.55, 7.22], [0.0, 4.55, 9.29], [-1.61, 2.27, 9.34], [-3.22, 2.28, 11.62], [1.61, 4.55, 11.62], [0.0, 4.53, 13.89], [-1.61, 2.27, 13.88], [-0.01, 6.8, 16.16], [1.6, 4.54, 16.15], [-0.06, 4.49, 18.45], [-1.7, 2.23, 18.33], [1.65, 2.56, 33.32], [0.04, 0.28, 33.34], [-0.77, 2.55, 32.01], [0.85, 4.84, 32.02], [0.04, 0.28, 30.55], [1.65, 2.55, 30.55], [0.85, 4.83, 29.15], [-0.76, 2.56, 29.15], [1.65, 2.55, 27.72], [0.04, 0.28, 27.72], [-0.76, 2.55, 26.29], [0.85, 4.83, 26.29], [0.03, 0.26, 24.9], [1.65, 2.54, 25.0], [0.57, 5.06, 23.3], [-1.2, 2.86, 23.01], [1.62, 2.66, 22.46], [0.02, 0.39, 22.37], [-0.14, 2.47, 20.45], [1.3, 4.85, 20.6], [-1.57, 4.83, 33.32], [-3.18, 2.56, 33.34], [-3.99, 4.82, 32.01], [-2.37, 7.12, 32.02], [-3.18, 2.55, 30.55], [-1.57, 4.83, 30.55], [-2.37, 7.11, 29.15], [-3.98, 4.83, 29.15], [-1.57, 4.83, 27.72], [-3.18, 2.55, 27.72], [-3.98, 4.83, 26.29], [-2.37, 7.11, 26.29], [-3.17, 2.58, 24.95], [-1.57, 4.82, 24.89], [-2.14, 6.96, 23.31], [-3.81, 4.7, 23.32], [-1.61, 4.82, 20.8], [-3.34, 2.58, 21.3], [-4.44, 5.15, 20.62], [-2.87, 7.4, 20.58]], "largest_force_eV_per_A": 0.035}, "notes_on_the_results": {"warnings": ["The joined cell has rearranged, moving an atom of Pd in Pd₃Sn by 1.2 Å, and another search could end elsewhere."]}, "run_times": ["structure search with the learned potential PET-MAD and D3 (76 atoms): 174 s on 16 vCPUs (AMD EPYC).", "r²SCAN+rVV10 relaxation of a slab in our DFT code, 7 runs (36 to 76 atoms): 46 to 543 s each on 16 vCPUs (Intel Xeon).", "r²SCAN+rVV10 single point of a slab in our DFT code, 7 runs (36 to 76 atoms): 54 to 300 s each on 16 vCPUs (Intel Xeon)."]}